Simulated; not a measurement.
{"formula": "Ca2Al3Si", "space_group": "R-3m", "property": "orbital make-up of the electronic states", "method": {"name": "r²SCAN, with Löwdin's projections of the states", "program": "our DFT code", "known_error": "In our tests on 61 crystals, our DFT code and VASP agreed within 0.05 eV on a centre and 1 point on a share nine times in ten, but another choice of orbitals often changes a share by 10 to 60% of itself, and typically moves a centre by 0.1 eV, or by 0.3 for an early metal's d and 0.7 for a metal's p."}, "notes": ["Our DFT code projects the states on free atoms' orbitals, made orthogonal by Löwdin's method, and our own script averages over energy, so counts and shares are approximate.", "A shell's centre is the mean energy of the middle 80% of its filled states, over all its element's atoms, and its marks are the means around their 10% and 90% points. Its count includes its share of the bonds, so a formally empty shell has one too.", "Energies are from the Fermi level, and states are counted down to −17 eV. A shell may have gaps between its marks, so its centre is a mean and needn't be a level. Weight in a distant band can pull a mark far out, and the centre too.", "Densities of states are of both spins, and are converged to about 5%, except beside narrow peaks and in dips. Those at the Fermi level are averaged over about 0.1 eV, so beside a steep edge they take in its tail.", "The rest of the states lies in shells that aren't named, such as most elements' outer s, or in no orbital, as between the atoms. Most metals' empty p shells aren't projected on, so their neighbours' counts and shares take in part of that weight.", "The empty d shell of Ca is projected on for the shares, and not for the counts.", "The d shell of Ca is wide enough to take in part of the neighbours' states, so its weight at the Fermi level can be too high."], "values": {"filled_shells": {"Al 3p": {"electrons_per_atom": 2.5, "centre_eV": -3.2, "lower_mark_eV": -7.8, "upper_mark_eV": -0.7}, "Si 3p": {"electrons_per_atom": 3.3, "centre_eV": -2.94, "lower_mark_eV": -6.5, "upper_mark_eV": -0.7}}, "states_at_the_fermi_level_per_eV_per_atom": 0.38, "mean_states_per_eV_per_atom_in_ranges_from_the_fermi_level": {"−1.5 to 0 eV": 0.41, "−0.3 to 0 eV": 0.34, "0 to 0.3 eV": 0.41, "0 to 1.5 eV": 0.35}, "shares_at_the_fermi_level_percent": {"Al 3p": 39, "Ca 3d": 30, "Si 3p": 14, "the rest": 17}, "states_at_the_fermi_level_per_eV_per_atom_of_its_element": {"Ca 3d": 0.35, "Al 3p": 0.3, "Si 3p": 0.31}}, "structure": {"cell": {"a": 5.505, "c": 13.825}, "sites": [["Ca", "6c", 0, 0, 0.3745], ["Al", "9d", 0.5, 0, 0.5], ["Si", "3a", 0, 0, 0]], "relaxed_in": "r²SCAN", "starting_structure": "a calculated one from the Alexandria database"}, "ground_state": {"method": "r²SCAN", "program": "our DFT code", "energy_above_hull_meV_per_atom": 33, "magnetic_order": "none"}, "notes_on_the_results": {"notes": ["Within 1.5 eV of the Fermi level the density of states, per eV and atom and averaged over about 0.1 eV, is highest (0.47) at the lower end of that range. Within 1.5 eV of the Fermi level it is lowest (0.28) at +0.95 eV."]}, "run_times": {"this_property": ["Our DFT code, r²SCAN single point with density of states, 2 runs (6 atoms, 8×8×8 k-mesh, 15×15×15 k-mesh for the density of states): 9 s each on 16 vCPUs (AMD EPYC).", "Of these, the runs added for the analysis of the shells (methods run: r²SCAN) used 2.4 vCPU-minutes.", "Of these, the runs added for the analysis of the Fermi level (methods run: r²SCAN) used 2.4 vCPU-minutes.", "A calculation may also rest on runs that weren't added for it."]}}